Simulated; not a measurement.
{"formula": "Ba2CeTa2N6", "space_group": "I4/mmm", "property": "relaxed structure and formation energy", "method": {"name": "r²SCAN", "program": "dft", "known_error": "On compounds other than oxides and halides in our tests, it missed measured formation enthalpies by 0.06 eV per atom and volumes by 1.6% on average."}, "notes": ["A learned potential took the relaxation's first steps, and DFT finished it. No distortion of lower symmetry was looked for, except any that an order of spins or orbitals brings, so the crystal may be unstable against one.", "The values with spin–orbit coupling rest on a further run, with no atom moved. All the others leave it out.", "The hull is built from a list of measured and predicted phases of these elements, in the same method. Most of those were relaxed by a learned potential and then loosely by DFT, which in a few left the potential's cell as it was.", "In our tests the cohesive energies of 22 transition metals missed by 0.4 eV per atom on average, and a compound carries its elements' errors in proportion.", "A label such as N1 counts that element's sites, in the structure's order.", "The formation energy is relative to bcc Ba, fcc Ce, bcc Ta and N₂ molecules.", "Our list of phases has no other structure of this formula, so none was compared.", "The gap in r²SCAN is typically 20 to 30% too narrow, by our tests."], "values": {"formation_energy_eV_per_atom": -1.485, "energy_above_hull_meV_per_atom": 0, "cohesive_energy_eV_per_atom": 6.28, "band_gap_eV": 1.13, "gap_is_direct": false, "least_direct_gap_eV": 1.32, "density_g_per_cm3": 8.17, "volume_Å3_per_atom": 15.91, "magnetic_order": "none", "formation_energy_with_spin_orbit_eV_per_atom": -1.484, "band_gap_with_spin_orbit_eV": 1.09, "least_direct_gap_with_spin_orbit_eV": 1.26, "dimensions_of_bonding": 3, "is_polar": false, "nearest_neighbours_Å": {"Ta–N": 1.87, "Ce–N": 2.51, "Ba–N": 2.86}, "neighbours": {"Ba": "9 N (4 at 2.86, 1 at 2.90 and 4 at 3.17 Å)", "Ce": "8 N at 2.51 Å and 8 Ta at 3.48 Å [CeN₈ cube]", "Ta": "5 N (1 at 1.87 and 4 at 2.09 Å), 4 Ba at 3.46 Å and 4 Ce at 3.48 Å", "N1": "1 Ta at 1.87 Å and 5 Ba (4 at 2.86 and 1 at 2.90 Å)", "N2": "2 Ta at 2.09 Å (152° apart), 2 Ce at 2.51 Å and 2 Ba at 3.17 Å"}, "shortest_distances_of_other_pairs_Å": {"Ba–Ce": 3.93, "Ta–Ta": 3.98}, "lowest_mixture_of_other_formulas": [{"formula": "Ba2TaN3", "space_group": "C2/c", "share_of_atoms": 0.545, "formation_energy_eV_per_atom": -1.321, "structure_is_from": "the Materials Project"}, {"formula": "CeTaN3", "space_group": "Pnma", "share_of_atoms": 0.455, "formation_energy_eV_per_atom": -1.554, "structure_is_from": "our own calculations"}], "energy_above_that_mixture_meV_per_atom": -58}, "structure": {"cell": {"a": 4.046, "c": 21.379}, "sites": [["Ba", "4e", 0, 0, 0.1837], ["Ce", "2a", 0, 0, 0], ["Ta", "4e", 0, 0, 0.407], ["N", "4e", 0, 0, 0.3195], ["N", "8g", 0, 0.5, 0.0693]], "relaxed_in": "r²SCAN", "before_relaxation": {"source": "a calculated one, made by putting other elements into a structure from the Materials Project or the Crystallography Open Database and relaxing it with the learned potential PET-OMat", "space_group": "I4/mmm", "cell": {"a": 4.071, "c": 21.531}, "sites": [["Ba", "4e", 0, 0, 0.1828], ["Ce", "2a", 0, 0, 0], ["Ta", "4e", 0, 0, 0.4082], ["N", "4e", 0, 0, 0.3203], ["N", "8g", 0, 0.5, 0.0688]]}}, "notes_on_the_results": {"notes": ["Through its 9 N, Ba shares faces with 4 Ba, 1 Ce and 4 Ta, edges with 4 Ba, and corners with 4 Ba, 4 Ce and 1 Ta. Through its 8 N, Ce shares faces with 2 Ba, edges with 4 Ce and 8 Ta, and corners with 8 Ba. Through its 5 N, Ta shares faces with 4 Ba, edges with 4 Ce, and corners with 1 Ba and 4 Ta (Ta–N–Ta 152°).", "The relaxed crystal is itself among the listed phases, one from our own calculations.", "No moments survive from a start with parallel spins.", "The band gap is indirect, from a point near k = (0.33, 0.33, 0) to the zone-boundary point k = (0, 0, 1). The least direct gap lies at a point near k = (0.35, 0.35, 0.42). Here k is in the reciprocal axes of the conventional cell."]}, "run_times": {"relaxation_and_ground_state": ["r²SCAN single point, 3 runs (11 atoms): from 4 s (49 k-points) to 22 s (64 k-points, spin-polarised) on 4 vCPUs, summing to 34 s.", "r²SCAN relaxation (11 atoms, 64 k-points, 8 steps): 40 s on 4 vCPUs (Intel Xeon Platinum 8488C).", "r²SCAN single point with band energies, 4 runs (11 atoms, 64 k-points): from 9 s (bands at 20 k-points) to 12 s (bands at 39 k-points) on 4 vCPUs (Intel Xeon), summing to 40 s.", "r²SCAN+SOC single point with band energies (11 atoms, 49 k-points, bands at 10 k-points): 24 s on 4 vCPUs (AMD EPYC 9R45).", "Together these used 9.2 vCPU-minutes."]}}